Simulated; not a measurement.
{"title": "A matched pair for the selective deposition of HfO₂: Hf(NMe₂)₄, with Si(nPr)(OMe)₃ as the inhibitor, on W(110) and on TiO₂", "precursor": "Hf(NMe₂)₄ [tetrakis(dimethylamido)hafnium]", "inhibitor": "Si(nPr)(OMe)₃ [trimethoxy(propyl)silane]", "co-reactant": "H₂O [water]", "series": ["Selective deposition: Hf(NMe₂)₄ [tetrakis(dimethylamido)hafnium], after each inhibitor, on two surfaces. The first is bare W(110), and the second is amorphous TiO₂ with 4.1 OH per nm²", "Selective deposition: Hf(NMe₂)₄ [tetrakis(dimethylamido)hafnium], after Si(nPr)(OMe)₃ [trimethoxy(propyl)silane], on two surfaces. The first is bare W(110), and the second is each member in turn"], "method": "Plane-wave PAW DFT, on periodic slabs. Learned potentials quenched any glass and proposed the poses and paths, and r²SCAN+rVV10 refined the lowest, so it gives the structures, bond lengths and charges. The other functionals' energies are single points on those structures, with hybrids only where the slab has a gap. A lower pose or path may exist, and only a few sorts of first reaction were searched. On a layer those were up to three sorts at what is left of the surface, and one attack on the inhibitor.", "known_errors": "Such calculations failed our test of whether they predict a measured selectivity. A kinetic rule, which we fixed beforehand, turned their energies into a call of growth on one surface, on the other, or with no selectivity. It was right for 22 of 50 published cases (44%), where always saying “no selectivity” is right for 25. Of the 25 selective cases it got 6 and had 3 backwards, and it called 9 of the other 25 selective. Where all the functionals agreed it was right for 19 of 38. On 24 further cases it got 11, as does that same guess. This tests the slabs, the energies and that rule together, and says nothing of any one energy's accuracy. The simpler comparisons of rates that are given here weren't tested themselves, and neither they nor the methods' agreement should be read as a forecast of whether or where a film grows. Each surface is one small, ideal patch, which is taken to stay as it is. A rate is that of the most reactive site that was found, however scarce, so a face with few such sites can seem as reactive as one with many. Steps, grain boundaries, dirt, later reactions, the precursor's decomposition in the gas and the growth of nuclei are left out, so a ratio of first steps' rates isn't a film's selectivity. This method's transition states missed our check against measurements: r²SCAN+rVV10 put 18 of 19, mostly of small molecules on silicon and metals, lower against the gas than experiments do, and was off by 0.38 eV on average (76% of their mean size, or 3.7 decades in a rate at 250 °C), and rev-vdW-DF2 by 0.30 eV (59%). A second check judged r²SCAN+rVV10's mean errors by pass marks that we fixed beforehand. Its measurements are mostly of small molecules, and its desorptions mostly of weakly bound ones, near 200 K. The 55 free-energy barriers to desorption from metals were 22% off, mostly too high, which passes, but is no better than guessing one value for all (rev-vdW-DF2 was 30% off, mostly too low, and misses). Without Au and Ag r²SCAN+rVV10's error is 32%, which would miss. The 31 on bare oxides and graphite were 18% off, which passes (rev-vdW-DF2 was 29% off, and misses). The 20 prefactors of desorption were 1.5 decades off, mostly too high, which only just passes, but is no better than guessing one value for all. The 16 free-energy barriers to a first reaction on metals were 26% off, mostly too low, which misses (rev-vdW-DF2 was 26% off, mostly too low, and misses). The 14 free-energy barriers to a layer's decomposition on metals were 51% off, mostly too high, which misses, and is no better than guessing one value for all (rev-vdW-DF2 was 50% off, and misses). The worst was four times too high, in a perfect layer that left its fragments no free site, and 3 more layers gave no value. The 10 chances that a precursor reacts at a collision were 4.2 decades off, too high in 8, which misses, and is no better than guessing one value for all (rev-vdW-DF2 was 4.0 decades off, too high in 8, and misses). About half of those references are our estimates from the dose that saturates a face, whereas the calculation is for its best site. The 12 chances that H₂ or CH₄ reacts at a collision with a metal were 1.6 decades off, too high in 12, which passes (rev-vdW-DF2 was 1.0 decades off, too high in 10, and passes). The 43 full layers' densities were 27% off, which misses. On metals the outcome was right for 42 of 43 molecules that react on heating, and 18 of 27 that leave whole, which misses. Another 5 of its slowest cases hadn't ended. No rate was checked for a precursor of Mo, Ru or Hf, on a native oxide, or for any precursor on a layer.", "definitions": "Energies are electronic ones, in eV, with no zero-point term. A binding energy, a top and a reaction energy count from the surface and the molecule apart, and are negative where they lie lower. A reaction's top is its highest saddle, or what stands in for one, and its products may lie higher still. Its barrier is that top above the whole molecule's bound state, as it's given. No barrier was searched between that state and the gas or a path's start, so the desorption barrier is taken as the binding's size. A reaction's values are those of the site where its path was followed, and its product may lie lower at another. A table of the fastest reaction's rates takes each method's own fastest at each temperature. But on a layer each reaction's way in from the gas was followed too, and gives the top where it's the harder step. A layer's loss counts from the intact layer, with any co-reactant apart. It's that of one of the better-held molecules, so a weaker one may go sooner, and the last ones later. A method that has no value for it is given r²SCAN+rVV10's in the fates. Those and the uptakes are a freshly dosed layer's, before any co-reactant. A star marks what is bound to the surface, and ·H a molecule or ligand that has taken up a hydrogen.", "rates": {"about": "Rates are by transition-state theory, from each named method's energies on r²SCAN+rVV10's structures, with a value for each temperature. The spread is the range of the methods' logarithms. rev-vdW-DF2 and optB88-vdW are close kin, so their agreement shows little. Gases are ideal, with their translation, rigid rotation, symmetry number and spin. Calculated vibrations are r²SCAN+rVV10's harmonic ones, of the whole molecule and of the surface's light atoms that it engages. A small imaginary one counts as real, and any under 50 cm⁻¹ is raised to that. Estimated vibrations come from a rule of ours, which turns a gas's rigid motions into soft vibrations and is fitted to calculated ones, so their prefactors are only typical ones. On 919 calculated states, most of them outside that fit, it misses the free energy's thermal part by 12% on average (about 13-fold in a rate at 280 °C), and by far more with bulky ligands, so it's shifted to match a like calculated state where there is one. For a bulky precursor that is bonded or reacting on an insulator's layer, that shift instead comes from fits of ours to how tightly its structure is held, made on about 4,000 calculated states. With each face left out in turn, they miss those states' thermal part by 5% on average (about threefold in a rate at 250 °C). They're less sure in the most crowded states, and at a top that is no saddle. On a conductor's layer the same fits are used, and are less sure, since they were made on insulators. They're corrected there by half of their mean miss on the clean face, for that precursor or else for others. Every site is taken to cover 0.2 nm², to match the calculated one, to ignore its neighbours and to trap each molecule that strikes it while it's empty. Desorption follows from that by detailed balance. “At once” marks a constant over kT/h, about 10¹³ s⁻¹, where this theory fails and no spread is given. A reaction's rate is how fast an unreacted site is converted for good, if that were its only reaction. A product can fall back until its by-product leaves, or until a further step uses it up, which is assumed to take a second. Only the time that a site spends unreacted is counted, so a rate can exceed that step's. A reaction with no barrier, whose product lies below the bound molecule, is taken straight from the gas, with no wait as that molecule, so its rate is an upper limit. A layer's group that leaves as a molecule counts as lost only once it's in the gas. An H atom that splits off an arriving molecule on a metal is assumed not to return. The rate includes the wait for a molecule, so it can't exceed the collisions, and methods that all reach that limit may still differ on the barrier. Tunnelling, other conformers and a weakly bound molecule's free gliding are left out, so the spread isn't the whole error. These are single steps on an ideal face, and not rates of growth.", "celsius": [150, 250, 350], "pressures_Pa": {"precursor": 10, "inhibitor": 100, "co-reactant": 100}}, "surfaces": {"W(110)": {"is": "bare W(110)", "work_function_eV": {"r²SCAN+rVV10": 4.99}}, "TiO₂": {"is": "amorphous TiO₂ with 4.1 OH per nm²", "note": "This is one patch of 1.5 nm² of one glass, whose sites differ from each other and from other patches'. It has a hollow about 5 Å deep.", "slab's_band_edges_from_the_vacuum_eV": {"r²SCAN+rVV10": {"highest_filled": -7.82, "lowest_empty": -4.6}, "HSE06-D3(BJ)": {"highest_filled": -8.55, "lowest_empty": -4.15}}}}, "precursor_on_the_clean_surfaces": {"W(110)": {"whole_molecule": {"held_by": "3 bonds between its Hf and the face's W and 3 bonds between its N and the face's W", "shortest_distances_Å": {"its Hf to the face's W": 2.97, "its N to the face's W": 2.3}, "its_most_stretched_bond": "Hf–N, by 7%", "bader_charge_of_the_bound_molecule_e": -0.37, "binding_energy_eV": {"r²SCAN+rVV10": -4.02, "rev-vdW-DF2": -3.41, "optB88-vdW": -3.36, "spread": "0.66 eV (16%)"}, "vibrations": "calculated", "desorption": {"log10_prefactor_per_second_at_250_C": 23.8, "log10_rate_constant_per_second": {"r²SCAN+rVV10": [-23.7, -14.6, -8.5], "rev-vdW-DF2": [-16.6, -8.8, -3.6], "optB88-vdW": [-15.9, -8.3, -3.2], "spread": [7.8, 6.3, 5.3]}}}, "fastest_reaction_by_r²SCAN+rVV10_at_250_C": {"equation": "Hf(NMe₂)₄ → C₈H₂₃HfN₄* + H*, by C–H scission", "sort": "scission of one of its C–H bonds", "lengths_at_its_top_Å": {"C–H, parting": 1.48}, "bader_charge_of_the_gas's_atoms_at_its_end_e": -1.24, "vibrations": "calculated", "log10_prefactor_per_second_at_250_C": 13.2}, "other_reactions": [{"equation": "Hf(NMe₂)₄ → Hf(NMe₂)₃* + NMe₂*", "doubts": ["Some of these results are doubtful; see the notes after them."], "notes_on_the_results": {"doubts": ["At 250 °C its product mostly falls back.", "One of its bonds parts where no saddle was located, so its saddle is that of another stage."]}}]}, "TiO₂": {"cell": "1.46 nm², 117 atoms before the gas, 1×1 k-points and 540 eV", "whole_molecule": {"held_by": "2 bonds between its Hf and the face's O and 2 bonds between its N and the face's Ti", "shortest_distances_Å": {"its Hf to the face's O": 2.23, "its N to the face's Ti": 2.18}, "its_most_stretched_bond": "Hf–N, by 9%", "bader_charge_of_the_bound_molecule_e": 0.35, "binding_energy_eV": {"r²SCAN+rVV10": -2.51, "rev-vdW-DF2": -2.01, "optB88-vdW": -2.36, "HSE06-D3(BJ)": -2.49, "spread": "0.50 eV (20%)"}, "vibrations": "calculated", "desorption": {"log10_prefactor_per_second_at_250_C": 24.6, "log10_rate_constant_per_second": {"r²SCAN+rVV10": [-3.0, 2.3, 5.8], "rev-vdW-DF2": [2.9, 7.0, 9.8], "optB88-vdW": [-1.3, 3.6, 7.0], "HSE06-D3(BJ)": [-2.9, 2.4, 5.9], "spread": [5.9, 4.7, 4.0]}}}, "fastest_reaction_by_r²SCAN+rVV10_at_250_C": {"equation": "O–H* + Hf(NMe₂)₄ → O–Hf(NMe₂)₃* + HNMe₂", "sort": "exchange of its NMe₂ with the face's O–H", "lengths_at_its_top_Å": {"O–H, parting": 1.0, "H–N, forming": 1.8, "Hf–O, forming": 2.43}, "reaction_energy_with_the_by_product_in_the_gas_eV": {"r²SCAN+rVV10": -1.97, "rev-vdW-DF2": -1.65, "optB88-vdW": -1.91, "HSE06-D3(BJ)": -2.11, "spread": "0.46 eV (23%)"}, "desorption_barrier_of_the_by_product_eV": {"r²SCAN+rVV10": 1.4, "rev-vdW-DF2": 1.25, "optB88-vdW": 1.41, "HSE06-D3(BJ)": 1.38, "spread": "0.16 eV (11%)"}, "vibrations": "calculated", "log10_prefactor_per_second_at_250_C": 14.7}, "other_reactions": [{"equation": "Hf(NMe₂)₄ → Hf(NMe₂)₃* + NMe₂*", "notes_on_the_results": {"doubts": ["At 250 °C its product mostly falls back."]}}]}}, "inhibitor_on_the_clean_surfaces": {"W(110)": {"doubts": ["Some of these results are doubtful; see the notes after them."], "whole_molecule": {"held_by": "2 bonds between its Si and the face's W and 4 bonds between its O and the face's W", "shortest_distances_Å": {"its Si to the face's W": 2.61, "its O to the face's W": 2.15}, "its_most_stretched_bond": "Si–O, by 26%", "bader_charge_of_the_bound_molecule_e": -0.95, "binding_energy_eV": {"r²SCAN+rVV10": -2.41, "rev-vdW-DF2": -2.03, "optB88-vdW": -2.0, "spread": "0.41 eV (17%)"}, "vibrations": "calculated", "desorption": {"log10_prefactor_per_second_at_250_C": 21.8, "log10_rate_constant_per_second": {"r²SCAN+rVV10": [-6.4, -1.0, 2.6], "rev-vdW-DF2": [-1.8, 2.7, 5.8], "optB88-vdW": [-1.5, 3.0, 6.0], "spread": [4.9, 4.0, 3.4]}}}, "fastest_reaction_by_r²SCAN+rVV10_at_250_C": {"equation": "Si(nPr)(OMe)₃ → C₆H₁₅O₃Si* + H*, by C–H scission", "doubts": ["Some of these results are doubtful; see the notes after them."], "sort": "scission of one of its C–H bonds", "lengths_at_its_top_Å": {"C–H, parting": 1.46}, "bader_charge_of_the_gas's_atoms_at_its_end_e": -1.93, "reaction_energy_eV": {"r²SCAN+rVV10": -3.48, "rev-vdW-DF2": -2.91, "optB88-vdW": -2.77, "spread": "0.71 eV (20%)"}, "vibrations": "calculated and estimated", "log10_prefactor_per_second_at_250_C": 13.6, "notes_on_the_results": {"doubts": ["In its product's settled form a further bond (Si–O) is 53% longer than in the gas, and so has all but parted.", "Its reaction energy is that of a lower form of the product, to which no way was calculated."]}}, "other_reactions": [{"equation": "Si(nPr)(OMe)₃ → Si(nPr)(OMe)₂* + OMe*", "doubts": ["Some of these results are doubtful; see the notes after them."], "r²SCAN+rVV10": {"reaction_energy_eV": -3.14}, "notes_on_the_results": {"doubts": ["Its reaction energy is that of a lower form of the product, to which no way was calculated."]}}], "notes_on_the_results": {"doubts": ["The bound molecule has a bond far longer than in the gas (Si–O, by 26%), so it's only loosely called whole."]}}, "TiO₂": {"cell": "1.46 nm², 117 atoms before the gas, 1×1 k-points and 540 eV", "whole_molecule": {"held_by": "1 bond between its O and the face's Ti and 1 hydrogen bond between its O and the face's H", "shortest_distances_Å": {"its O to the face's Ti": 2.36, "its O to the face's H": 1.58}, "bader_charge_of_the_bound_molecule_e": 0.09, "binding_energy_eV": {"r²SCAN+rVV10": -1.39, "rev-vdW-DF2": -1.17, "optB88-vdW": -1.49, "HSE06-D3(BJ)": -1.49, "ωB97M-V": -1.43, "spread": "0.32 eV (23%)"}, "vibrations": "calculated", "desorption": {"log10_prefactor_per_second_at_250_C": 20.5, "log10_rate_constant_per_second": {"r²SCAN+rVV10": [5.1, 8.1, 10.0], "rev-vdW-DF2": [7.8, 10.2, 11.9], "optB88-vdW": [4.0, 7.2, 9.3], "HSE06-D3(BJ)": [4.0, 7.2, 9.3], "ωB97M-V": [4.7, 7.7, 9.7], "spread": [3.8, 3.0, 2.6]}}}, "fastest_reaction_by_r²SCAN+rVV10_at_250_C": {"equation": "O–H* + Si(nPr)(OMe)₃ → O–Si(nPr)(OMe)₂* + MeOH", "doubts": ["Some of these results are doubtful; see the notes after them."], "sort": "exchange of its OMe with the face's O–H", "lengths_at_its_top_Å": {"O–H, parting": 2.22, "Si–O, parting": 3.25, "H–O, forming": 0.97, "Si–O, forming": 1.65}, "reaction_energy_with_the_by_product_in_the_gas_eV": {"r²SCAN+rVV10": -0.36, "rev-vdW-DF2": -0.19, "optB88-vdW": -0.44, "HSE06-D3(BJ)": -0.6, "ωB97M-V": -0.47, "spread": "0.41 eV (114%)"}, "desorption_barrier_of_the_by_product_eV": {"r²SCAN+rVV10": 0.46, "rev-vdW-DF2": 0.38, "optB88-vdW": 0.5, "HSE06-D3(BJ)": 0.33, "ωB97M-V": 0.45, "spread": "0.17 eV (37%)"}, "vibrations": "calculated", "log10_prefactor_per_second_at_250_C": 12.6, "notes_on_the_results": {"doubts": ["One of its bonds parts where no saddle was located, so its saddle is that of another stage.", "Its saddle is very loose, or another motion's."]}}, "other_reactions": [{"equation": "Si(nPr)(OMe)₃ → Si(nPr)(OMe)₂* + OMe*", "doubts": ["Some of these results are doubtful; see the notes after them."], "r²SCAN+rVV10": {"reaction_energy_eV": -1.61}, "notes_on_the_results": {"doubts": ["At 250 °C its product mostly falls back.", "Its saddle is DFT's version of a proposed path's top, and wasn't joined to the reactants and the product, so a higher one may lie on the way."]}}]}}, "inhibitor_layers": {"W(110)": {"form": "a layer of SiC₅H₁₃O₂ and CH₂O from Si(nPr)(OMe)₃, held by Si–W and O–W bonds (Si(nPr)(OMe)₃ → SiC₅H₁₃O₂* + CH₂O* + ½ H₂)", "doubts": ["Some of these results are doubtful; see the notes after them."], "molecules_in_the_cell": 3, "molecules_per_nm2": 2.0, "height_Å": 6.3, "bonds_to_the_face_of_its_largest_fragment": {"Si–W": {"for_each_molecule": 1.0, "mean_Å": 2.51}, "O–W": {"for_each_molecule": 2.0, "mean_Å": 2.21}}, "share_of_the_face_hidden_from_above": 0.98, "widest_opening_from_above_Å": 0.8, "widest_opening_with_one_missing_Å": 5.0, "energy_of_adding_the_first_eV": {"r²SCAN+rVV10": -2.94, "rev-vdW-DF2": -2.58, "optB88-vdW": -2.53, "spread": "0.41 eV (14%)"}, "loss_by_heat": {"equation": "C₅H₁₃O₂Si* → C₃H₇* + C₂H₆O₂Si*", "doubts": ["Some of these results are doubtful; see the notes after them."], "reaction_energy_eV": {"r²SCAN+rVV10": 1.3, "rev-vdW-DF2": 1.28, "optB88-vdW": 1.33, "spread": "0.05 eV (4%)"}, "vibrations": "estimated", "notes_on_the_results": {"doubts": ["By r²SCAN+rVV10 at 250 °C its product mostly falls back, so its rate of crossing is an upper limit on its decomposing by this path.", "A stretch of its way has no located saddle, and a higher one may lie there.", "Its top has no imaginary vibration among the atoms that were moved, so it's very flat, or needs more of the face to move.", "In C₅H₁₃O₂Si* → C₃H₇* + C₂H₆O₂Si* nothing was followed to the gas. Its products lie where the path ended, which may be far above their lowest places. So the molecule may decompose nearly as fast as it crosses that top.", "Its molecules also rest on the face by a fully bonded N, O or S. Scissions at that atom weren't searched, so the layer may go far sooner than this."]}}, "notes_on_the_results": {"doubts": ["The program warned of the cell with 4 molecules (density in vacuum)."]}}, "TiO₂": {"form": "a layer of SiC₅H₁₃O₂ from Si(nPr)(OMe)₃, held by Si–O and O–Ti bonds, in place of some of the face's H (Si(nPr)(OMe)₃ + H* → SiC₅H₁₃O₂* + CH₄O)", "doubts": ["Some of these results are doubtful; see the notes after them."], "molecules_in_the_cell": 3, "molecules_per_nm2": 2.0, "height_Å": 4.0, "bonds_to_the_face": {"Si–O": {"for_each_molecule": 1.0, "mean_Å": 1.63}, "O–Ti": {"for_each_molecule": 0.3, "mean_Å": 2.22}}, "share_of_the_face_hidden_from_above": 0.84, "widest_opening_from_above_Å": 2.9, "widest_opening_with_one_missing_Å": 5.1, "face's_protons_left_in_the_cell": {"O–H": 3}, "energy_of_adding_the_first_eV": {"r²SCAN+rVV10": -1.25, "rev-vdW-DF2": -1.06, "optB88-vdW": -1.29, "HSE06-D3(BJ)": -1.37, "ωB97M-V": -1.32, "spread": "0.31 eV (25%)"}, "loss_by_heat": {"equation": "C₅H₁₃O₂Si* + H* → C₃H₈ + C₂H₆O₂Si*", "doubts": ["Some of these results are doubtful; see the notes after them."], "reaction_energy_with_the_by_product_in_the_gas_eV": {"r²SCAN+rVV10": 0.2, "rev-vdW-DF2": 0.13, "optB88-vdW": 0.4, "HSE06-D3(BJ)": 0.34, "ωB97M-V": 0.42, "spread": "0.29 eV (145%)"}, "vibrations": "calculated", "notes_on_the_results": {"doubts": ["A stretch of its way has no located saddle, and a higher one may lie there.", "The layer is crowded, in that its weakest molecule gains 0.6 eV less than a lone one in r²SCAN+rVV10. Any one molecule's loss can relieve that, so a fast loss may only thin the layer."]}}, "loss_by_H₂O": {"equation": "C₅H₁₃O₃Si* + H₂O → C₅H₁₄O₃Si + OH*", "doubts": ["Some of these results are doubtful; see the notes after them."], "note": "In r²SCAN+rVV10 its top is crossed far faster than this, and the rate is set by the escape of what leaves.", "reaction_energy_with_the_by_product_adsorbed_eV": {"r²SCAN+rVV10": 0.1, "rev-vdW-DF2": 0.23, "optB88-vdW": 0.16, "HSE06-D3(BJ)": 0.28, "ωB97M-V": 0.16, "spread": "0.18 eV (180%)"}, "reaction_energy_with_the_by_product_in_the_gas_eV": {"r²SCAN+rVV10": 1.41, "rev-vdW-DF2": 1.24, "optB88-vdW": 1.53, "HSE06-D3(BJ)": 1.51, "ωB97M-V": 1.54, "spread": "0.30 eV (21%)"}, "vibrations": "calculated and estimated", "log10_rate_per_molecule_per_second": {"r²SCAN+rVV10": [-7.7, -4.5, -2.4], "rev-vdW-DF2": [-5.5, -3.0, -1.8], "optB88-vdW": [-9.0, -5.6, -3.4], "HSE06-D3(BJ)": [-8.8, -5.4, -3.2], "ωB97M-V": [-9.1, -5.7, -3.4], "spread": [3.6, 2.7, 1.6]}, "notes_on_the_results": {"doubts": ["The layer is crowded, in that its weakest molecule gains 0.6 eV less than a lone one in r²SCAN+rVV10. Any one molecule's loss can relieve that, so a fast loss may only thin the layer."]}}, "notes_on_the_results": {"doubts": ["Its first molecule's energy is -1.25 eV in r²SCAN+rVV10, where the separate calculation of its reactions on the clean face gave -0.53, at another site or in another pose or cell."]}}}, "precursor_on_a_full_layer": {"W(110)": {"note": "These take the layer as given, though r²SCAN+rVV10 doesn't show it to stay at 350 °C.", "cell": "1.48 nm², with 159 atoms in the slab and its layer, 2×2 k-points and a cutoff of 540 eV", "doubts": ["Some of these results are doubtful; see the notes after them."], "whole_molecule": {"held_by": "no bond or hydrogen bond, going by distances", "shortest_distances_Å": {"its H to an inhibitor's H": 2.02}, "height_of_its_Hf_above_the_undisturbed_layer's_highest_heavy_atom_Å": 1.0, "bader_charge_of_the_bound_molecule_e": 0.01, "binding_energy_eV": {"r²SCAN+rVV10": -0.89, "rev-vdW-DF2": -0.74, "optB88-vdW": -1.1, "spread": "0.36 eV (40%)"}, "vibrations": "estimated", "desorption": {"log10_prefactor_per_second_at_250_C": 19.1, "log10_rate_constant_per_second": {"r²SCAN+rVV10": [9.8, 11.6, 12.8], "rev-vdW-DF2": [11.7, "at once", "at once"], "optB88-vdW": [7.4, 9.6, 11.1], "spread": [4.3, null, null]}}}, "fastest_reaction_by_r²SCAN+rVV10_at_250_C": {"equation": "Hf(NMe₂)₄ → C₈H₂₃HfN₄* + H*, by C–H scission", "doubts": ["Some of these results are doubtful; see the notes after them."], "sort": "scission of one of its C–H bonds", "lengths_at_its_top_Å": {"C–H, parting": 1.59}, "vibrations": "estimated", "log10_prefactor_per_second_at_250_C": 10.4, "notes_on_the_results": {"doubts": ["By r²SCAN+rVV10 at 250 °C its H could return within a second, so its rate holds only if that H is carried off.", "Its saddle wasn't followed down to the reactants and the products.", "The search moved inhibitors by up to 2.5 Å across the face, and the energies include that. No barrier to those moves was calculated, so the layer may block more than this shows."]}}, "other_reactions": [{"equation": "Hf(NMe₂)₄ → Hf(NMe₂)₃* + NMe₂*", "doubts": ["Some of these results are doubtful; see the notes after them."], "notes_on_the_results": {"doubts": ["At 250 °C its product mostly falls back.", "The search moved inhibitors by up to 2.8 Å across the face, and the energies include that. No barrier to those moves was calculated, so the layer may block more than this shows."]}}, {"equation": "[CH₂O]* + Hf(NMe₂)₄ → NMe₂* + [CH₂O]Hf(NMe₂)₃*, where the inhibitor's group is in square brackets", "doubts": ["Some of these results are doubtful; see the notes after them."], "notes_on_the_results": {"doubts": ["At 250 °C its product mostly falls back.", "Its saddle wasn't followed down to the reactants and the products."]}}], "notes_on_the_results": {"doubts": ["The search moved inhibitors by up to 2.4 Å across the face, and the energies include that. No barrier to those moves was calculated, so the layer may block more than this shows."]}}, "TiO₂": {"cell": "1.46 nm², with 177 atoms in the slab and its layer, 1×1 k-points and a cutoff of 540 eV", "not_searched": ["The clean face's reaction Hf(NMe₂)₄ → Hf(NMe₂)₃* + NMe₂* wasn't searched here."], "whole_molecule": {"held_by": "no bond or hydrogen bond, going by distances", "shortest_distances_Å": {"its N to an inhibitor's H": 2.55}, "height_of_its_Hf_above_the_undisturbed_layer's_highest_heavy_atom_Å": 0.2, "bader_charge_of_the_bound_molecule_e": 0.03, "binding_energy_eV": {"r²SCAN+rVV10": -0.89, "rev-vdW-DF2": -0.8, "optB88-vdW": -1.22, "HSE06-D3(BJ)": -0.96, "spread": "0.42 eV (47%)"}, "vibrations": "estimated", "desorption": {"log10_prefactor_per_second_at_250_C": 19.1, "log10_rate_constant_per_second": {"r²SCAN+rVV10": [9.8, 11.6, 12.8], "rev-vdW-DF2": [10.9, 12.5, "at once"], "optB88-vdW": [5.8, 8.4, 10.1], "HSE06-D3(BJ)": [8.9, 10.9, 12.2], "spread": [5.1, 4.1, null]}}}}}, "precursor_on_a_layer_with_one_molecule_missing": {"W(110)": {"note": "These take the layer as given, though r²SCAN+rVV10 doesn't show it to stay at 350 °C.", "cell": "1.48 nm², with 134 atoms in the slab and its layer, 2×2 k-points and a cutoff of 540 eV", "not_searched": ["No further reaction was searched, since in the learned potential the precursor reacts freely with the face itself."], "whole_molecule": {"held_by": "bonding of its Hf to an inhibitor's O and bonding of its N to the face's W", "shortest_distances_Å": {"its N to the face's W": 2.31, "its Hf to an inhibitor's O": 2.3}, "height_of_its_Hf_above_the_undisturbed_layer's_highest_heavy_atom_Å": -1.4, "bader_charge_of_the_bound_molecule_e": -0.02, "binding_energy_eV": {"r²SCAN+rVV10": -1.97, "rev-vdW-DF2": -1.56, "optB88-vdW": -1.9, "spread": "0.41 eV (21%)"}, "vibrations": "estimated", "desorption": {"log10_prefactor_per_second_at_250_C": 23.6, "log10_rate_constant_per_second": {"r²SCAN+rVV10": [0.1, 4.6, 7.6], "rev-vdW-DF2": [5.0, 8.6, 11.0], "optB88-vdW": [1.0, 5.3, 8.2], "spread": [4.9, 4.0, 3.4]}}}, "fastest_reaction_by_r²SCAN+rVV10_at_250_C": {"equation": "Hf(NMe₂)₄ → C₈H₂₃HfN₄* + H*, by C–H scission", "sort": "scission of one of its C–H bonds", "lengths_at_its_top_Å": {"C–H, parting": 1.47}, "reaction_energy_eV": {"r²SCAN+rVV10": -3.08, "rev-vdW-DF2": -2.47, "optB88-vdW": -2.65, "spread": "0.61 eV (20%)"}, "vibrations": "estimated", "log10_prefactor_per_second_at_250_C": 13.1, "notes_on_the_results": {"doubts": ["The search met a form of the layer that lies 0.20 eV below the one that it was given, and its energies count from that."]}}, "notes_on_the_results": {"doubts": ["The search met a form of the layer that lies 0.20 eV below the one that it was given, and its energies count from that."]}}, "TiO₂": {"cell": "1.46 nm², with 157 atoms in the slab and its layer, 1×1 k-points and a cutoff of 540 eV", "not_searched": ["The clean face's reaction Hf(NMe₂)₄ → Hf(NMe₂)₃* + NMe₂* wasn't searched here."], "whole_molecule": {"held_by": "no bond or hydrogen bond, going by distances", "shortest_distances_Å": {"its H to the face's Ti": 2.92}, "height_of_its_Hf_above_the_undisturbed_layer's_highest_heavy_atom_Å": 1.3, "bader_charge_of_the_bound_molecule_e": 0.04, "binding_energy_eV": {"r²SCAN+rVV10": -0.92, "rev-vdW-DF2": -0.87, "optB88-vdW": -1.26, "HSE06-D3(BJ)": -1.09, "spread": "0.39 eV (42%)"}, "vibrations": "estimated", "desorption": {"log10_prefactor_per_second_at_250_C": 19.1, "log10_rate_constant_per_second": {"r²SCAN+rVV10": [9.5, 11.4, 12.6], "rev-vdW-DF2": [10.1, 11.8, 13.0], "optB88-vdW": [5.4, 8.0, 9.8], "HSE06-D3(BJ)": [7.5, 9.7, 11.2], "spread": [4.7, 3.8, 3.2]}}}, "other_reactions": [{"equation": "O–[C₅H₁₃O₂Si]* + Hf(NMe₂)₄ → O–Hf(NMe₂)₃* + [C₅H₁₃O₂Si]NMe₂*, where the inhibitor's group is in square brackets", "doubts": ["Some of these results are doubtful; see the notes after them."], "r²SCAN+rVV10": {"reaction_energy_eV": -0.63}, "notes_on_the_results": {"doubts": ["At 250 °C its product mostly falls back.", "Its saddle wasn't followed down to the reactants and the products.", "Other bonds changed too, or an inhibitor was pushed up, and the energies include that."]}}, {"equation": "Hf(NMe₂)₄ → its products* (H–N formed)", "doubts": ["Some of these results are doubtful; see the notes after them."], "r²SCAN+rVV10": {"reaction_energy_eV": -2.02}, "notes_on_the_results": {"doubts": ["No barrier was found.", "At 250 °C its product mostly falls back.", "That nothing hinders its way from the gas is the learned potential's finding alone.", "Other bonds changed too, or an inhibitor was pushed up, and the energies include that."]}}]}}, "comparison": {"about": "These are calculated steps on ideal slabs, and no forecast of whether or where a film grows, even where the methods agree. A rule that we built on such steps called 22 of 50 published cases of selective deposition rightly (44%), where always saying “no selectivity” gets 25. What follows comes from the same states as the rates above. The precursor's uptake is how often an empty site gains it for at least a second. Where the bound molecule stays that long, every collision is assumed to count, less any that a calculated saddle before that state turns back. Otherwise it's the collisions times the chance of its likeliest reaction that leaves its central atom there. It has a range where a product can fall back or carry that atom off, or where the whole molecule, if it ignored its neighbours, would fill most sites but leaves within a second, as the further step that uses that state up takes a second or no time. Where r²SCAN+rVV10 has a by-product leave within that second, its calculated exit is the further step, and gives no range. By our own criterion the inhibitor stays where a lone molecule takes the layer's form within 100 s at 100 Pa, and then can't return to the gas within a second. A form that loses an H to a metal, or an acidic one to a bare metallic nitride's N or a metal's adsorbed O (whose hop to the metal is assumed), stays instead unless it's over 0.2 eV uphill in free energy, with that H adsorbed or gone as H₂ at 0.1 Pa, and always where we lack the H's energy. The layer is then taken to be complete, unless heat removes one of its molecules, or takes one over the top of a scission on a metal (other than a β hydrogen's), within a second, which may only thin it, and the precursor then has no rate. Nor has it where a form that wouldn't last crosses such a top, or loses one of two fragments other than H, sooner than it returns to the gas. Otherwise, where no form stays the surface is taken to be clean, though a few molecules may still break there, and where only another form does, whose layer wasn't calculated, the precursor has no rate. A layer is full by our own cut-off on what a further molecule gains, and a missing molecule's site is as it was before the inhibitor came. Further bonds, cross-links and reactions of a molecule's leftover ligands are left out, and only a few sorts of loss were searched. A form that has given off a by-product is assumed not to return, though on a hydroxylated oxide it might, by taking a neighbouring OH's proton.", "the_inhibitor's_fate": {"W(110)": {"note": "These leave out a possible way of decomposing, which wasn't searched.", "r²SCAN+rVV10": ["stays unless it decomposes", "stays unless it decomposes", "may decompose"], "rev-vdW-DF2": ["stays unless it decomposes", "stays unless it decomposes", "may decompose"], "optB88-vdW": ["stays unless it decomposes", "stays unless it decomposes", "may decompose"]}, "TiO₂": {"r²SCAN+rVV10": ["stays", "stays", "stays"], "rev-vdW-DF2": ["stays", "stays", "thins or decomposes"], "optB88-vdW": ["stays", "stays", "stays"], "HSE06-D3(BJ)": ["stays", "stays", "stays"], "ωB97M-V": ["stays", "stays", "stays"]}}, "log10_of_the_precursor's_uptake_on_W(110)_over_that_on_TiO₂": {"without the inhibitor": {"r²SCAN+rVV10": [0.0, 0.0, 0.0], "rev-vdW-DF2": [0.0, 0.0, 0.0], "optB88-vdW": [0.0, 0.0, 0.0], "spread": [0.0, 0.0, 0.0]}}, "at_250_C": {"the inhibitor": "By r²SCAN+rVV10, on W(110) the inhibitor stays unless it decomposes, and on TiO₂ it stays. On W(110) heat breaks up a better-held molecule of the layer in very roughly 10^2 s (C₅H₁₃O₂Si* → C₃H₇* + C₂H₆O₂Si*, +1.3 eV), though its fragments lie so high, where its path ended, that they would nearly always rejoin. What that leaves can differ from the calculated gap. On W(110) the layer may decompose far sooner than calculated, by a scission that wasn't searched. On W(110) each of its molecules keeps a reactive group on its Si, whose further reactions are left out. On W(110) no rate is given for the layer's loss by H₂O. On TiO₂ each of its molecules keeps a reactive group on its Si, whose further reactions are left out.", "without the inhibitor": "By r²SCAN+rVV10, on W(110) the precursor binds by 4.0 eV and stays, and is assumed to be taken up at every collision, which is an upper limit, as any barrier on its way in is left out. On TiO₂ the precursor is taken up by reacting (O–H* + Hf(NMe₂)₄ → O–Hf(NMe₂)₃* + HNMe₂), at about 10^4 s⁻¹. Its calculated uptake is within tenfold on the two by all 3 methods. It's over 1 s⁻¹ on both by all 3 methods."}}, "run_times": {"about": "Measured hours of all the calculations that this pair draws on, most of which other records share. A card is a GPU.", "programs": ["dft", "dft", "PET-MAD-S 1.6.0", "simple-dftd3 1.7"], "r²SCAN+rVV10": {"core_hours": 2522.25}, "rev-vdW-DF2": {"core_hours": 193.88}, "optB88-vdW": {"core_hours": 202.56}, "HSE06-D3(BJ)": {"core_hours": 166.93, "card_hours": 0.13}, "ωB97M-V": {"core_hours": 221.21, "card_hours": 0.21}, "searches, and other runs": {"core_hours": 1063.08, "card_hours": 0.35}}}